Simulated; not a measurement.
{"formula": "LaAuS2", "space_group": "Pbcm", "property": "orbital make-up of the electronic states", "method": {"name": "r²SCAN, with Löwdin's projections of the states", "program": "our DFT code", "known_error": "In our tests on 61 crystals, our DFT code and VASP agreed within 0.05 eV on a centre and 1 point on a share nine times in ten, but another choice of orbitals often changes a share by 10 to 60% of itself, and typically moves a centre by 0.1 eV, or by 0.3 for an early metal's d and 0.7 for a metal's p."}, "notes": ["Our DFT code projects the states on free atoms' orbitals, made orthogonal by Löwdin's method, and our own script averages over energy, so counts and shares are approximate.", "A shell's centre is the mean energy of the middle 80% of its filled states, over all its element's atoms, and its marks are the means around their 10% and 90% points. Its count includes its share of the bonds, so a formally empty shell has one too.", "Energies are from the valence-band top, and states are counted down to −12 eV, or −17 for La 5d and S 3p. A shell may have gaps between its marks, so its centre is a mean and needn't be a level. Weight in a distant band can pull a mark far out, and the centre too.", "The shares of the highest filled and the lowest empty state are means over any states that are degenerate with them. Those within 0.3 eV can differ, since a flatter band nearby can outweigh that state.", "The rest of the states lies in shells that aren't named, such as most elements' outer s, or in no orbital, as between the atoms. Most metals' empty p shells aren't projected on, so their neighbours' counts and shares take in part of that weight.", "The d shell of La is wide enough to take in part of the neighbours' states, so its weight in the filled states can be too high.", "The f shell of La is empty in the free atom, so its count is mixed in from other states, and its weight in the filled states depends much on the projection.", "r²SCAN puts the empty f levels of La too low, so their share of the lowest empty states can be too high.", "These states are calculated without spin–orbit coupling, which would split Au 5d.", "The remaining notes are on the crystal's structure and ground state.", "The gap in r²SCAN is typically 20 to 30% too narrow, by our tests."], "caution": "The crystal's structure or ground state is in some doubt; see the notes after the results.", "values": {"filled_shells": {"La 5d": {"electrons_per_atom": 1.8, "centre_eV": null, "lower_mark_eV": null, "upper_mark_eV": -1.0}, "La 4f": {"electrons_per_atom": 0.2, "centre_eV": -1.69, "lower_mark_eV": -4.0, "upper_mark_eV": -0.5}, "Au 5d": {"electrons_per_atom": 9.5, "centre_eV": -3.68, "lower_mark_eV": -5.3, "upper_mark_eV": -1.5}, "S 3p": {"electrons_per_atom": 4.7, "centre_eV": -2.69, "lower_mark_eV": -5.4, "upper_mark_eV": -0.8}}, "shares_within_0.3_eV_of_the_valence_band_top_percent": {"S 3p": 58, "Au 5d": 26, "La 5d": 6, "La 4f": 5, "the rest": 6}, "shares_within_0.3_eV_of_the_conduction_band_bottom_percent": {"La 5d": 54, "La 4f": 10, "S 3p": 9, "Au 5d": 5, "the rest": 23}, "shares_of_the_highest_filled_state_percent": {"S 3p": 60, "Au 5d": 28, "La 4f": 5, "La 5d": 2, "the rest": 5}, "shares_of_the_lowest_empty_state_percent": {"La 5d": 67, "S 3p": 10, "Au 5d": 9, "La 4f": 5, "the rest": 9}}, "structure": {"cell": {"a": 6.344, "b": 7.392, "c": 7.866}, "sites": [["La", "4d", 0.1612, 0.0373, 0.25], ["Au", "4c", 0.4963, 0.25, 0], ["S", "4c", 0.9234, 0.25, 0], ["S", "4d", 0.3947, 0.4047, 0.25]], "relaxed_in": "r²SCAN", "starting_structure": "a calculated one from the Open Quantum Materials Database"}, "ground_state": {"method": "r²SCAN", "program": "our DFT code", "energy_above_hull_meV_per_atom": 42, "magnetic_order": "none"}, "notes_on_the_results": {"notes": ["Part of La 5d lies far down, among the s bands, which pull its lower mark down to −11.3 eV, and can pull its centre too, which comes out at −3.58 eV, so neither is given as a value.", "The remaining notes are on the crystal's structure and ground state.", "The crystal's relaxation began in space group P2_1/c with 16 atoms in the primitive cell, and ended within 0.03 Å of the higher symmetry of space group Pbcm.", "Another structure of this formula, one from Alexandria in space group Pnnm, lies 28 meV per atom below the crystal."]}, "run_times": {"this_property": ["Our DFT code, r²SCAN single point with density of states (16 atoms, 4×4×4 k-mesh, 504-point k-mesh for the density of states): 29 s on 16 vCPUs (AMD EPYC)."]}}